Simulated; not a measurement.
{"formula": "K4CeY3Se8", "space_group": "R-3m", "property": "refractive index and optical absorption", "method": {"name": "r²SCAN+rVV10 by independent particles, moved to HSE06's gap, without excitons, local fields, phonons or spin–orbit coupling", "program": "dft", "known_error": "We have no test on magnets, and in our tests on 54 other crystals with direct gaps over 1.2 eV, it missed the refractive index measured below the gap by 3% on average."}, "notes": ["Spin–orbit coupling, which is left out, splits a partly filled f shell, and may change the gap and this spectrum markedly.", "The onsets share the error of HSE06's gap. We have no test on such magnets, and in our tests on 44 magnetic insulators of 3d metals HSE06 missed the measured gap by 0.7 eV on average.", "The remaining notes are on the crystal's structure and ground state.", "r²SCAN leaves the 4f electron of trivalent Ce at the Fermi level, which can make an insulator a metal. A partly filled 4f shell has several states in r²SCAN, and a calculation can end in one that is up to 0.1 eV per atom above the lowest.", "r²SCAN+rVV10 can choose the wrong magnetic order, or give one to a crystal that really has none."], "caution": "Some of these results are doubtful; see the notes after them.", "structure": {"cell": {"a": 8.452, "c": 22.67}, "sites": [["K", "3a", 0, 0, 0], ["K", "9e", 0.5, 0, 0], ["Ce", "3b", 0, 0, 0.5], ["Y", "9d", 0.5, 0, 0.5], ["Se", "6c", 0, 0, 0.2357], ["Se", "18h", 0.1625, 0.8375, 0.0967]], "relaxed_in": "r²SCAN+rVV10", "starting_structure": "a calculated one from the Alexandria database"}, "values": {"refractive_index_at_long_wavelengths": 2.09, "electronic_permittivity": 4.37, "refractive_index_at_589_nm": 2.16, "refractive_index_at_589_nm_by_polarisation": {"across c": 2.19, "along c": 2.08}, "birefringence_at_long_wavelengths": 0.093, "birefringence_at_589_nm": 0.11, "abbe_number": 22, "onset_of_direct_absorption_at_1_per_μm_eV": 4.77, "onset_above_band_gap_eV": 1.98, "onset_of_direct_absorption_at_10_per_μm_eV": 5.02, "direct_absorption_at_589_nm_per_μm": 0, "efficiency_of_an_ideal_solar_cell_0.5_μm_thick_by_direct_absorption_percent": 2.0}, "ground_state": {"method": "r²SCAN+rVV10", "program": "dft", "energy_above_hull_meV_per_atom": 4, "magnetic_order": "ferromagnetic", "kind_of_order_is_decided_in_this_method": false}, "notes_on_the_results": {"notes": ["Every transition is moved up by 1.96 eV, which makes the least direct gap 2.81 eV, as in HSE06. That is also its band gap, to within 0.02 eV. The calculated cell is nearly 4 copies of a smaller one, whose bands it folds together, so the least direct gap here may be an indirect gap of that smaller cell.", "The transition across r²SCAN+rVV10's least direct gap, at Γ in this cell's folded zone, is weak: its Kane energy 2|p|²/m is 0.03 eV, as a mean over polarisations (0.04 across c and 0.01 along c). That is summed over the 3 transitions within about 0.03 eV of the lowest. The first transition at that point whose mean Kane energy is 1 eV or more lies 2.09 eV higher.", "Direct absorption that is under 1 per μm, but can still matter in a thick piece, begins at the least direct gap of 2.81 eV.", "Some polarisation reaches 1 per μm at 4.75 eV, and at 4.89 eV all of them do, a spread of 0.13 eV. By axis, it is first reached at 4.75 eV across c and 4.89 eV along c.", "Up to 10 eV, the mean ε₂, smoothed by 0.1 eV, has peaks of 8.1 at 5.6 eV and 8.1 at 8.8 eV.", "Sunlight (AM1.5G) offers 3.2 mA/cm² above the band gap of 2.79 eV, of which a film 500 nm thick on a mirror, with no reflection at its front, absorbs 0.9. With only the radiative loss of a perfect absorber with that gap, a film's efficiency would be 2.0%. That is as uncertain as the absorption near the edge.", "The shift exceeds the gap that it corrects, so the strength of the absorption near the edge is uncertain. Where that absorption is strong, the index is uncertain too, even at long wavelengths. In a magnet one shift for all transitions is crude, and those within an ion's own shell, which colour many such crystals, are missing. r²SCAN+rVV10 misplaces the f levels of Ce, so the transitions from or to them are unreliable.", "The remaining notes are on the crystal's structure and ground state.", "The magnetic order is undecided, since the lowest states are too close to rank with confidence. The spins lie 8.5 Å or more apart and hardly couple, so they would be paramagnetic at all but the lowest temperatures.", "Beside the open 4f shell of trivalent Ce, the gap in r²SCAN+rVV10 usually opens at the 4f levels, and one of this size was typically a third of HSE06's in our tests."]}, "run_times": {"this_property": ["HSE06 single point with band energies (16 atoms, 16 k-points, bands at 4 k-points, spin-polarised): 4.0 min on 16 vCPUs (Intel Xeon).", "r²SCAN+rVV10 single point with independent-particle optics, 2 runs (16 atoms, 108 k-points, spin-polarised): 80 s (1 k-point for the optics, 53 empty bands) and 21 min (110 empty bands, k·p interpolation between the k-points) on 16 vCPUs (Intel Xeon).", "Together these used 7.1 vCPU-hours."]}}